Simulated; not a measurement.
{"formula": "Ti3VMo", "space_group": "C2/m", "property": "Bader charges", "method": {"name": "r²SCAN, with Bader's analysis of the density", "program": "our DFT code", "known_error": "In our tests on over 100 crystals, our DFT code's and VASP's mean charges of an element differed by 0.01 e in the median, and by about 0.3 e at most, in perchlorates, where our DFT code's match a calculation with all the electrons."}, "notes": ["Sites are numbered by element in the order of the structure's list, and are given only where an element's atoms differ by 0.05 e or more.", "A Bader charge is not an oxidation state: in a salt it's usually smaller, and in an alloy it also counts how the atoms share the space.", "Our own script averages the atoms' charges, and gives any maximum of the density on a bond between two like atoms of a non-metal or metalloid to those atoms.", "Electrons between the atoms, as in an electride, count as an atom's unless the density has a maximum there.", "The remaining notes are on the crystal's structure and ground state.", "r²SCAN can give a metal moments that are too large, or that the real one lacks, and can choose the wrong order."], "structure": {"cell": {"a": 9.488, "b": 4.436, "c": 8.024, "beta": 107.42}, "sites": [["Ti", "4i", 0.154, 0, 0.0492], ["Ti", "4i", 0.2412, 0, 0.7532], ["Ti", "4i", 0.3443, 0, 0.4559], ["V", "4i", 0.4552, 0, 0.16], ["Mo", "4i", 0.0495, 0, 0.3459]], "relaxed_in": "r²SCAN", "starting_structure": "a calculated one from the Alexandria database"}, "values": {"mean_charges_e": {"Ti": 0.7, "V": -0.31, "Mo": -1.79}, "charges_of_unlike_sites_e": {"Ti1": 0.63, "Ti2": 0.62, "Ti3": 0.85}, "mean_basin_volumes_Å3": {"Ti": 12.9, "V": 17.0, "Mo": 24.8}}, "ground_state": {"method": "r²SCAN", "program": "our DFT code", "energy_above_hull_meV_per_atom": 56, "magnetic_order": "antiferromagnetic"}, "notes_on_the_results": {"notes": ["The remaining notes are on the crystal's structure and ground state.", "Another structure of this formula, one from Alexandria in space group P2_1/m, lies 48 meV per atom below the crystal."]}, "run_times": {"this_property": ["Our DFT code, r²SCAN single point with Bader charges (20 atoms, 288 k-points, spin-polarised): 2.4 min on 16 vCPUs (Intel Xeon)."]}}